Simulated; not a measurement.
{"formula": "Zn2SnSb2", "space_group": "I4cm", "property": "plasma frequency and Fermi velocity", "method": {"name": "r²SCAN+rVV10", "program": "The DFT code and BoltzTraP2 26.3.1", "known_error": "In our tests on 28 metals, its plasma frequencies missed the measured ones by 13% in the median and were mostly too high, most of all in the magnets Fe and FeSn, at 1.7 and 2.6 times the measured."}, "notes": ["BoltzTraP2 interpolated the bands from 196 irreducible k-points. The sums over the Fermi surface are at 300 K, without spin–orbit coupling. The plasma frequency is Drude's, unscreened. All electrons are taken to have one mean free path λ, which isn't calculated. Correlations that make electrons heavier are left out."], "structure": {"cell": {"a": 8.463, "c": 6.991}, "sites": [["Zn", "8c", 0.1145, 0.6145, 0], ["Sn", "4a", 0, 0, 0.0719], ["Sb", "8c", 0.1768, 0.6768, 0.6431]], "relaxed_in": "r²SCAN+rVV10", "starting_structure": "a calculated one from the Alexandria database"}, "values": {"plasma_frequency_eV": 2.65, "rms_fermi_velocity_1e5_m_per_s": 5.85, "resistivity_times_mean_free_path_1e-16_ohm_m2": 45.2, "lowest_plasma_frequency_eV": 2.56, "highest_plasma_frequency_eV": 2.84, "resistivity_times_mean_free_path_along_best_axis_1e-16_ohm_m2": 39.7, "resistivity_times_mean_free_path_along_worst_axis_1e-16_ohm_m2": 48.5}, "ground_state": {"method": "r²SCAN+rVV10", "program": "dft", "energy_above_hull_meV_per_atom": 112, "magnetic_order": "none"}, "notes_on_the_results": {"notes": ["The plasma frequency is 2.56 eV in the ab plane and 2.84 along c, with a root mean square of 2.65. On their own k-mesh, these sums have 0.20 states per eV and atom at the Fermi level.", "The resistivity times λ is 48.5 × 10⁻¹⁶ Ω m² in the ab plane and 39.7 along c, with a harmonic mean of 45.2."]}, "run_times": {"this_property": ["r²SCAN+rVV10 single point with band energies, 5 runs (10 atoms, 192 k-points): from 11 s (bands at 94 k-points) to 77 s (bands at 320 k-points) on 16 vCPUs, summing to 2.4 min.", "BoltzTraP2, band interpolation and Boltzmann transport, 3 runs (10 atoms): from 6 s (4 bands, 40 irreducible k-points) to 8 s (5 bands, 196 irreducible k-points) on 4 vCPUs (AMD EPYC), summing to 21 s.", "Together these used 40 vCPU-minutes."]}}